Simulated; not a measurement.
{"material": "amorphous Ti₅₈Ta₄₂ oxide", "family": "amorphous high-κ oxides", "design": {"base": "Ta", "second": "Ti", "second_percent": 58, "third": null, "third_percent": 0, "fourth": null, "fourth_percent": 0, "nitrogen": 0}, "nominal_atomic_percent": {"O": 68.85, "Ta": 13.08, "Ti": 18.07}, "method": "One cell of this glass, which learned potentials quenched from the melt and DFT then relaxed. One cell's values scatter about the glass's. Springs kept the hot anions from pairing. So fast a quench leaves more disorder than a real glass has, and the composition may really crystallise or unmix. VASP then calculated the cells in r²SCAN+rVV10 at one k-point, without spin. A cell counts as relaxed if no force is over 0.15 eV/Å. A learned potential proposes how the ions follow a strain or a field, and directions in which it slides are pinned. That can leave one cell's modulus a fifth too high. The moduli are Voigt's averages, an upper bound. Neighbours are counted within 1.32 times the cation's usual distance to its three nearest anions, and their means are over the cations. The mean bond length averages each kind of bond's median. The formation energy is from the elements' crystals and molecules, whose runs had their own cutoff and k-meshes, with no correction. The electrons' responses are plain r²SCAN's. The spectrum is of independent electrons on a finer mesh, with the empty bands raised by HSE06's shift. Tauc's line is fitted where α is 30,000 to 200,000 per cm, and no gap is given where it ends well below the cells' lowest transitions. The index is at 633 nm, from ε∞ in a finite field, with that spectrum's dispersion.", "check_against_measurements": {"summary": "Against measurements on dense films and bulk glasses of oxides and oxynitrides, this method's mean error, and its root-mean-square error in a change, were: density 1% low and 5% (45 cases); Young's modulus 18% low and 21% (29 cases); index 1% high and 3% (34 cases); dielectric constant κ 3% low and 37% (76 cases); Tauc gap 13% low and 23% (31 cases, and 1 with no value). Over amorphous materials of all sorts, they were 1% high and 2% for 50 bond lengths, and 1% high and 13% for 53 coordination numbers. No formation energy or thermal conductivity was compared.", "properties": {"density": {"bar": "met", "least_change_taken_as_resolved": "12%"}, "Young's modulus": {"bar": "missed, with an error in a change of 21% (23% among films), against a bar of 11% and 64% for predicting no change", "least_change_taken_as_resolved": "26%"}, "refractive index": {"bar": "missed, with an error in a change of 4.1% among films, against a bar of 3.5% and 19% for predicting no change", "least_change_taken_as_resolved": "7%"}, "dielectric constant κ": {"bar": "missed, with an error in a change of 37% (45% among films), against a bar of 15% and 90% for predicting no change", "least_change_taken_as_resolved": "57%"}, "Tauc gap": {"bar": "missed, with an error in a change of 23%, against a bar of 9% and 39% for predicting no change", "least_change_taken_as_resolved": "26%"}, "mean bond length": {"bar": "missed, with an error in a change of 2.7% among films, against a bar of 2% and 22% for predicting no change", "least_change_taken_as_resolved": "4%"}, "mean coordination number": {"bar": "missed, with an error in a change of 13% (15% among films), against a bar of 10% and 69% for predicting no change", "least_change_taken_as_resolved": "17%"}}}, "atoms_in_the_cell": {"O": 71, "Ta": 14, "Ti": 18}, "density_g_per_cm3": 5.856, "youngs_modulus_gpa": 104.196, "mean_coordination": 5.719, "mean_bond_length_angstrom": 1.948, "formation_energy_ev_per_atom": -3.165, "static_dielectric_constant": 26.4, "refractive_index": 2.283, "tauc_gap_ev": 4.254, "bulk_modulus_gpa": 73.133, "shear_modulus_gpa": 41.264, "electronic_dielectric_constant": 4.942, "hse06_gap_between_levels_at_gamma_ev": 4.214, "failures": [], "structure_from_the_learned_potential": {"cubic_cell_side_angstrom": 10.929, "positions_angstrom": {"O": [[0.213, 0.715, 5.497], [8.866, 2.718, 7.417], [7.095, 4.107, 3.904], [3.375, 5.174, 6.017], [7.096, 10.113, 1.999], [4.269, 6.429, 10.557], [3.915, 1.086, 9.638], [8.232, 7.707, 2.952], [8.421, 2.982, 1.834], [6.041, 5.936, 6.999], [0.162, 1.204, 8.322], [5.487, 5.913, 4.553], [7.49, 9.501, 7.625], [6.474, 0.923, 6.13], [9.696, 0.233, 2.419], [2.387, 2.394, 4.572], [10.284, 6.554, 9.4], [10.672, 7.45, 4.099], [9.286, 8.093, 6.593], [5.801, 2.972, 0.859], [1.708, 0.741, 0.126], [6.472, 3.407, 6.24], [5.737, 2.446, 8.689], [8.532, 5.596, 7.659], [4.065, 5.814, 2.104], [9.652, 5.194, 2.946], [10.632, 2.789, 3.916], [8.664, 8.39, 10.923], [10.309, 4.002, 8.863], [2.067, 10.6, 3.619], [0.26, 9.641, 0.626], [8.352, 9.821, 4.579], [8.105, 0.739, 8.574], [8.185, 1.857, 4.317], [0.781, 1.652, 2.044], [4.872, 3.222, 3.528], [10.057, 8.999, 9.014], [4.311, 4.6, 8.522], [6.608, 10.012, 10.283], [1.893, 7.258, 2.406], [2.47, 9.669, 9.321], [4.814, 10.303, 4.837], [3.154, 2.62, 1.602], [2.881, 2.35, 7.264], [10.734, 2.316, 10.828], [3.244, 8.096, 5.488], [4.165, 8.526, 2.645], [1.341, 5.056, 4.208], [4.553, 0.246, 1.212], [1.259, 8.103, 7.498], [6.145, 1.118, 3.213], [6.289, 7.792, 0.936], [6.795, 5.4, 1.747], [6.732, 5.038, 9.795], [2.395, 3.373, 10.005], [8.72, 5.449, 0.302], [10.313, 7.072, 1.348], [0.156, 5.86, 6.769], [8.952, 4.345, 5.388], [5.994, 8.208, 6.036], [8.279, 3.182, 9.979], [7.9, 6.718, 5.272], [4.68, 10.002, 7.629], [3.952, 8.994, 0.261], [6.81, 7.458, 8.86], [9.339, 0.3, 10.475], [0.697, 3.243, 6.461], [1.04, 4.622, 1.48], [4.047, 7.339, 7.836], [1.726, 7.404, 10.831], [2.262, 10.581, 6.721]], "Ta": [[5.36, 6.089, 9.102], [7.088, 2.03, 7.545], [8.048, 0.176, 3.275], [10.088, 4.285, 6.909], [0.44, 6.089, 2.83], [3.329, 7.347, 1.075], [10.849, 7.972, 10.718], [7.981, 7.04, 1.268], [3.437, 9.384, 4.102], [2.895, 9.05, 7.678], [8.305, 9.836, 9.426], [3.777, 2.811, 8.8], [1.521, 2.997, 0.716], [1.005, 1.348, 3.914]], "Ti": [[4.822, 1.96, 1.947], [6.376, 2.432, 4.521], [10.581, 7.402, 7.694], [3.186, 10.794, 10.68], [5.758, 9.575, 0.881], [7.408, 7.551, 7.142], [7.114, 5.116, 5.549], [8.84, 5.052, 9.435], [7.434, 3.851, 0.639], [9.058, 8.019, 4.594], [5.388, 5.004, 2.952], [2.091, 4.047, 5.439], [9.091, 3.581, 3.517], [9.668, 1.987, 9.308], [5.941, 9.995, 6.461], [10.754, 0.448, 0.801], [1.266, 1.196, 6.95], [4.443, 6.652, 6.088]]}}, "structure_relaxed_by_dft": {"cubic_cell_side_angstrom": 10.871, "positions_angstrom": {"O": [[0.018, 0.62, 5.53], [8.763, 2.811, 7.434], [6.992, 4.001, 3.855], [3.365, 4.984, 5.975], [7.202, 10.177, 1.913], [4.278, 6.403, 10.488], [3.828, 0.996, 9.408], [8.243, 7.729, 2.954], [8.445, 2.922, 1.873], [6.043, 5.906, 6.958], [0.23, 1.29, 8.24], [5.412, 5.813, 4.486], [7.385, 9.498, 7.539], [6.274, 0.918, 6.101], [9.857, 0.285, 2.631], [2.192, 1.997, 4.565], [10.345, 6.513, 9.429], [10.688, 7.459, 4.123], [9.224, 8.13, 6.55], [5.764, 3.195, 1.198], [1.731, 0.761, 0.162], [6.42, 3.407, 6.244], [5.744, 2.382, 8.732], [8.624, 5.753, 7.711], [4.071, 5.771, 2.07], [9.747, 5.173, 3.027], [10.493, 2.71, 3.986], [8.674, 8.348, 10.844], [10.325, 4.0, 8.78], [1.787, 10.298, 3.504], [0.249, 9.669, 0.648], [8.23, 9.795, 4.581], [8.169, 0.745, 8.446], [8.089, 1.843, 4.398], [0.807, 1.824, 2.029], [4.694, 3.152, 3.687], [10.009, 8.955, 8.952], [4.381, 4.537, 8.456], [6.61, 10.024, 10.213], [2.083, 7.438, 2.67], [2.329, 9.554, 9.31], [4.428, 10.087, 4.777], [3.157, 2.713, 1.587], [2.939, 2.341, 7.063], [10.729, 2.372, 10.743], [3.122, 7.828, 5.393], [4.308, 8.576, 2.511], [1.472, 4.913, 4.07], [4.561, 0.334, 1.122], [1.205, 7.948, 7.493], [6.08, 1.073, 3.247], [6.313, 7.795, 0.915], [6.848, 5.436, 1.802], [6.789, 5.073, 9.793], [2.402, 3.33, 9.876], [8.787, 5.396, 0.376], [10.313, 7.106, 1.409], [0.111, 5.865, 6.6], [8.826, 4.356, 5.395], [5.891, 8.142, 5.952], [8.293, 3.178, 10.005], [7.86, 6.702, 5.243], [4.565, 9.881, 7.564], [4.023, 8.976, 0.15], [6.747, 7.483, 8.797], [9.328, 0.355, 10.409], [0.741, 3.258, 6.344], [1.124, 4.798, 1.383], [3.982, 7.236, 7.789], [1.761, 7.408, 0.077], [2.144, 10.441, 6.69]], "Ta": [[5.385, 6.063, 9.038], [7.023, 2.003, 7.496], [8.054, 0.225, 3.296], [10.077, 4.265, 6.835], [0.529, 6.115, 2.853], [3.408, 7.361, 1.07], [10.812, 8.007, 10.684], [8.012, 7.031, 1.284], [3.145, 9.031, 3.904], [2.804, 8.93, 7.674], [8.258, 9.811, 9.293], [3.757, 2.771, 8.662], [1.532, 3.11, 0.69], [0.715, 1.075, 3.828]], "Ti": [[4.745, 1.96, 2.025], [6.238, 2.369, 4.573], [10.437, 7.289, 7.671], [3.179, 10.727, 10.574], [5.791, 9.569, 0.882], [7.335, 7.588, 7.066], [6.992, 5.119, 5.457], [8.882, 5.048, 9.427], [7.481, 3.865, 0.697], [9.051, 8.005, 4.606], [5.363, 4.859, 2.851], [2.192, 3.792, 5.258], [9.03, 3.575, 3.572], [9.659, 1.992, 9.207], [5.664, 9.93, 6.238], [10.754, 0.561, 0.792], [1.263, 1.163, 6.787], [4.334, 6.514, 6.043]]}}, "run_times": ["melt and quench on the learned potential PET-MAD-S 1.6 (with VASP's single points, to correct its pressure), 3 runs (103 atoms): 5,602 to 8,172 s each on 4 vCPUs (AMD EPYC).", "r²SCAN+rVV10 relaxation in VASP, 6 runs (96 to 103 atoms): 533 to 8,308 s each on 16 vCPUs (AMD EPYC, Intel Xeon).", "r²SCAN response to a field in VASP, 4 runs (96 to 103 atoms): 867 to 3,500 s each on 16 vCPUs (AMD EPYC, Intel Xeon).", "r²SCAN+rVV10 force constants in VASP, 4 runs (96 to 103 atoms): 612 to 1,184 s each on 16 vCPUs (AMD EPYC).", "r²SCAN+rVV10 elastic constants in VASP, 6 runs (96 to 103 atoms): 899 to 1,619 s each on 16 vCPUs (AMD EPYC, Intel Xeon).", "HSE06 levels in VASP, 4 runs (96 to 103 atoms): 180 to 322 s each on 16 vCPUs (AMD EPYC, Intel Xeon).", "r²SCAN optical spectrum in VASP, 4 runs (96 to 103 atoms): 924 to 1,248 s each on 16 vCPUs (AMD EPYC).", "melt and quench on the learned potential PET-MAD-S 1.6, 3 runs (96 atoms): 8,002 to 9,063 s each on 4 vCPUs (AMD EPYC)."]}